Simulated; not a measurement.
{"formula": "YTiF6", "space_group": "Immm", "property": "effective masses", "method": {"name": "r²SCAN+U without spin–orbit coupling or phonons, as the bare bands' conductivity masses, averaged over each edge's carriers at 300 K", "program": "The DFT code and BoltzTraP2 26.3.1"}, "notes": ["A carrier's mass is the harmonic mean over directions.", "The distance to the next band is the least at one k-point, among the states within 0.1 eV of the edge.", "A density-of-states mass is that of one band with both spins which would hold as many carriers.", "The moments are held in their order, which a real crystal may have lost at 300 K. Another order, even of nearly the same energy, can halve or double a heavy mass.", "These masses can depend strongly on the U, and with the same U two codes differed by a quarter in one of our tests. Real carriers in such a crystal may hop as small polarons, which are left out.", "Coordinates of k are in the reciprocal axes of the conventional cell.", "The remaining notes are on the crystal's structure and ground state.", "In our tests on five chlorides and bromides, the gap in r²SCAN with a U was up to 1.5 eV too narrow. We have tested no fluoride, whose gap may be several eV too narrow.", "r²SCAN+U can choose the wrong magnetic order, or give one to a crystal that really has none.", "A U can give moments to a compound with one d electron that really has none, as it does the metal SrVO₃, and VO₂, whose ions really pair.", "With a U, an order of the d orbitals can distort a crystal far more than it really does."], "caution": "Some of these results are doubtful; see the notes after them.", "structure": {"cell": {"a": 5.789, "b": 5.934, "c": 8.32}, "sites": [["Y", "2a", 0, 0, 0], ["Ti", "2c", 0.5, 0.5, 0], ["F", "4i", 0, 0, 0.2598], ["F", "8n", 0.2657, 0.26, 0]], "relaxed_in": "r²SCAN+U (U = 1.4 eV on Ti)", "starting_structure": "a calculated one from the Alexandria database"}, "values": {"electron_mass_mₑ": 3.9, "electron_masses_by_direction_mₑ": {"along b": 2.9, "along a": 3.0, "along c": 11}, "electron_density_of_states_mass_mₑ": 4.0, "effective_density_of_conduction_states_at_300_K_per_cm3": 2e+20, "conduction_bottom_at": "Γ", "distance_to_the_next_conduction_band_of_its_spin_eV": 0.0, "distance_to_the_conduction_bottom_of_the_other_spin_eV": 0.62, "hole_mass_mₑ": 15, "hole_masses_by_direction_mₑ": {"along c": 10, "along a": 19, "along b": 20}, "hole_density_of_states_mass_mₑ": 8.9, "effective_density_of_valence_states_at_300_K_per_cm3": 6.7e+20, "valence_top_at": "zone-boundary point k = (0, 0, 1)", "distance_to_the_next_valence_band_of_its_spin_eV": "over 3", "distance_to_the_valence_top_of_the_other_spin_eV": "over 3"}, "ground_state": {"method": "r²SCAN+U", "program": "dft", "energy_above_hull_meV_per_atom": 56, "magnetic_order": "ferromagnetic", "kind_of_order_is_decided_in_this_method": false}, "notes_on_the_results": {"notes": ["Holes, whose edge lies at the zone-boundary point k = (0, 0, 1): 10.3 mₑ along c, 18.7 along a and 20.1 along b, with a harmonic mean of 15.0. Their density-of-states mass, that of one band with both spins which would hold as many carriers as all their valleys do, is 8.89 mₑ. At the edge's own wavevector, the next band of its spin lies 4.71 eV lower. Among the states within 0.1 eV of the edge, that vertical distance falls to about 4.56 eV. The other spin's edge lies about 4.57 eV lower.", "The gap of these bands, 1.82 eV, is well under HSE06's, 3.09, but HSE06 can overstate the gaps of such compounds, so either may be the nearer.", "The remaining notes are on the crystal's structure and ground state.", "The crystal's relaxation began in space group Fm-3m with 8 atoms in the primitive cell, and didn't keep that symmetry.", "The magnetic order is undecided, since the lowest states are too close to rank with confidence.", "The gap depends on the order: in r²SCAN+U and on the same k-points, another state, with opposed spins and no net moment, has a gap that is 0.07 eV wider."], "on_the_method": {"known_error": "We have no test on magnets or on bands as narrow as its electrons' and holes', whose masses depend strongly on the functional and the U, and whose real carriers often hop as small polarons."}}, "run_times": {"this_property": ["r²SCAN+U single point with band energies, 4 runs (8 atoms, 300 k-points, spin-polarised): from 9 s (bands at 64 k-points) to 25 s (bands at 320 k-points) on 16 vCPUs (Intel Xeon), summing to 73 s.", "BoltzTraP2, band interpolation and Boltzmann transport (8 atoms, 3 bands, 310 irreducible k-points): 5 s on 4 vCPUs (AMD EPYC).", "Together these used 20 vCPU-minutes."]}}